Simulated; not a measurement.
{"formula": "Ni21B6Sb2", "space_group": "Fm-3m", "property": "relaxed structure and formation energy", "method": {"name": "r²SCAN", "program": "dft", "known_error": "On magnetic metals in our tests, it missed measured formation enthalpies by 0.08 eV per atom and volumes by 2% on average. Its competing phases and elements may have used one too. Put on one zero, their energies agreed within 0.13 meV per atom in nine of ten, but about one magnetic run in fifty ended in another state."}, "notes": ["A learned potential took the relaxation's first steps, and DFT finished it. No distortion of lower symmetry was looked for, except any that an order of spins or orbitals brings, so the crystal may be unstable against one.", "The values with spin–orbit coupling rest on a further run, with no atom moved and the spins started along c. All the others leave it out.", "The hull is built from a list of measured and predicted phases of these elements, in the same method. Most of those were relaxed by a learned potential and then loosely by DFT, which in a few left the potential's cell as it was.", "In our tests the cohesive energies of 22 transition metals missed by 0.4 eV per atom on average, and a compound carries its elements' errors in proportion.", "The states at the Fermi level are averaged over about 0.1 eV.", "A label such as Ni1 counts that element's sites, in the structure's order.", "Our list of phases has no other structure of this formula, so none was compared.", "r²SCAN can give a metal moments that are too large, or that the real one lacks, and can choose the wrong order."], "structure": {"cell": {"a": 10.492}, "sites": [["Ni", "4a", 0, 0, 0], ["Ni", "32f", 0.3843, 0.3843, 0.3843], ["Ni", "48h", 0, 0.168, 0.168], ["B", "24e", 0.272, 0, 0], ["Sb", "8c", 0.25, 0.25, 0.25]], "relaxed_in": "r²SCAN", "before_relaxation": {"source": "a measured one from the Crystallography Open Database", "space_group": "Fm-3m", "cell": {"a": 10.585}, "sites": [["Ni", "4a", 0, 0, 0], ["Ni", "32f", 0.385, 0.385, 0.385], ["Ni", "48h", 0, 0.165, 0.165], ["B", "24e", 0.275, 0, 0], ["Sb", "8c", 0.25, 0.25, 0.25]]}}, "values": {"formation_energy_eV_per_atom": -0.242, "energy_above_hull_meV_per_atom": 0, "cohesive_energy_eV_per_atom": 5.07, "band_gap_eV": 0.0, "states_at_fermi_level_per_eV_per_atom": 0.61, "unenhanced_sommerfeld_coefficient_mJ_per_K2_per_mol_of_atoms": 1.43, "density_g_per_cm3": 8.86, "volume_Å3_per_atom": 9.96, "magnetic_order": "ferromagnetic", "kind_of_order_is_decided_in_this_method": true, "net_moment_μB_per_formula_unit": 1.46, "formation_energy_with_spin_orbit_eV_per_atom": -0.241, "band_gap_with_spin_orbit_eV": 0.0, "dimensions_of_bonding": 3, "is_polar": false, "nearest_neighbours_Å": {"Ni–B": 2.07, "Ni–Ni": 2.43, "Ni–Sb": 2.44}, "neighbours": {"Ni1": "12 Ni at 2.49 Å", "Ni2": "3 B at 2.08 Å, 9 Ni (3 at 2.43 and 6 at 2.63 Å) and 1 Sb at 2.44 Å", "Ni3": "2 B at 2.07 Å (154° apart), 10 Ni (1 at 2.43, 5 at 2.49 and 4 at 2.63 Å) and 2 Sb at 2.89 Å", "B": "8 Ni (4 at 2.07 and 4 at 2.08 Å) [BNi₈ square antiprism]", "Sb": "16 Ni (4 at 2.44 and 12 at 2.89 Å)"}, "lowest_mixture_of_other_formulas": [{"formula": "Ni3B", "space_group": "Pnma", "share_of_atoms": 0.828, "formation_energy_eV_per_atom": -0.241, "structure_is_from": "the Materials Project"}, {"formula": "NiSb", "space_group": "P6_3/mmc", "share_of_atoms": 0.138, "formation_energy_eV_per_atom": -0.255, "structure_is_from": "the Materials Project"}, {"formula": "Ni", "share_of_atoms": 0.035}], "energy_above_that_mixture_meV_per_atom": -7}, "measured": ["Measured at an unlisted temperature: a = 10.585 Å (Izvestiya Akademii Nauk SSSR, Neorganicheskie Materialy 1, 1109, 1965; COD 1511628). The relaxed volume is 2.6% smaller. In the measured cell, the relaxed fractional coordinates put every atom within 0.05 Å of its measured place.", "Measured: volume 10.22 Å³/atom (diffraction)."], "notes_on_the_results": {"notes": ["The formation energy is relative to ferromagnetic fcc Ni, α-rhombohedral B and rhombohedral Sb.", "The relaxed crystal is itself among the listed phases, one from the Materials Project, and the Materials Project or the COD lists a sample in its space group.", "Its states at the Fermi level have no value with spin–orbit coupling, since the ground state and the further runs with it and without it don't all have the same net moment, which may or may not be the coupling's doing."]}, "run_times": {"relaxation_and_ground_state": ["r²SCAN single point, 6 runs (29 atoms): from 17 s (3×3×3 k-mesh, spin-polarised) to 2.2 min (8×8×8 k-mesh, spin-polarised) on 4 vCPUs, summing to 5.0 min.", "r²SCAN single point, 4 runs (spin-polarised): from 53 s (58 atoms, 108 k-points, light settings) to 3.4 min (58 atoms, 256 k-points) on 16 vCPUs, summing to 8.3 min.", "r²SCAN single point (116 atoms, 64 k-points, spin-polarised, light settings): 6 s on one H100 GPU.", "r²SCAN relaxation (29 atoms, 5×5×5 k-mesh, spin-polarised, 5 steps): 4 s on one H100 GPU.", "r²SCAN single point with band energies (29 atoms, 8×8×8 k-mesh, bands at 47 k-points, spin-polarised): 31 s on 16 vCPUs (AMD EPYC).", "r²SCAN single point with density of states (29 atoms, 4×4×4 k-mesh, 8×8×8 k-mesh for the density of states, spin-polarised): 88 s on 4 vCPUs (Intel Xeon Platinum 8375C).", "r²SCAN+SOC single point with density of states (29 atoms, 4×4×4 k-mesh, 8×8×8 k-mesh for the density of states): 11 min on 16 vCPUs (AMD EPYC).", "Together these used 5.6 vCPU-hours and 10 s of an H100."]}}